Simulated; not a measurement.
{"formula": "CaPdAlGe2", "space_group": "I-4m2", "property": "orbital make-up of the electronic states", "method": {"name": "r²SCAN, with Löwdin's projections of the states", "program": "our DFT code", "known_error": "In our tests on 61 crystals, our DFT code and VASP agreed within 0.05 eV on a centre and 1 point on a share nine times in ten, but another choice of orbitals often changes a share by 10 to 60% of itself, and typically moves a centre by 0.1 eV, or by 0.3 for an early metal's d and 0.7 for a metal's p."}, "notes": ["Our DFT code projects the states on free atoms' orbitals, made orthogonal by Löwdin's method, and our own script averages over energy, so counts and shares are approximate.", "A shell's centre is the mean energy of the middle 80% of its filled states, over all its element's atoms, and its marks are the means around their 10% and 90% points. Its count includes its share of the bonds, so a formally empty shell has one too.", "Energies are from the Fermi level, and states are counted down to −12 eV, or −17 for Al 3p, Ge 4s and Ge 4p. A shell may have gaps between its marks, so its centre is a mean and needn't be a level. Weight in a distant band can pull a mark far out, and the centre too.", "Densities of states are of both spins, and are converged to about 5%, except beside narrow peaks and in dips. Those at the Fermi level are averaged over about 0.1 eV, so beside a steep edge they take in its tail.", "The rest of the states lies in shells that aren't named, such as most elements' outer s, or in no orbital, as between the atoms. Most metals' empty p shells aren't projected on, so their neighbours' counts and shares take in part of that weight.", "The empty d shell of Ca is projected on for the shares, and not for the counts.", "The d shell of Ca is wide enough to take in part of the neighbours' states, so its weight at the Fermi level can be too high."], "structure": {"cell": {"a": 4.144, "c": 10.895}, "sites": [["Ca", "2a", 0, 0, 0], ["Pd", "2c", 0, 0.5, 0.25], ["Al", "2d", 0, 0.5, 0.75], ["Ge", "4e", 0, 0, 0.3869]], "relaxed_in": "r²SCAN", "starting_structure": "a calculated one from the Alexandria database"}, "values": {"filled_shells": {"Pd 4d": {"electrons_per_atom": 9.4, "centre_eV": -3.78, "lower_mark_eV": -5.4, "upper_mark_eV": -1.9}, "Al 3p": {"electrons_per_atom": 2.1, "centre_eV": -4.85, "lower_mark_eV": -10.3, "upper_mark_eV": -1.5}, "Ge 4s": {"electrons_per_atom": 1.3, "centre_eV": -9.63, "lower_mark_eV": -11.5, "upper_mark_eV": -3.8}, "Ge 4p": {"electrons_per_atom": 3.3, "centre_eV": -3.69, "lower_mark_eV": -7.2, "upper_mark_eV": -1.1}}, "states_at_the_fermi_level_per_eV_per_atom": 0.21, "mean_states_per_eV_per_atom_in_ranges_from_the_fermi_level": {"−1.5 to 0 eV": 0.29, "−0.3 to 0 eV": 0.21, "0 to 0.3 eV": 0.21, "0 to 1.5 eV": 0.33}, "shares_at_the_fermi_level_percent": {"Ge 4p": 44, "Pd 4d": 17, "Ca 3d": 17, "Al 3p": 7, "Ge 4s": 5, "the rest": 8}, "states_at_the_fermi_level_per_eV_per_atom_of_its_element": {"Ca 3d": 0.18, "Pd 4d": 0.18, "Al 3p": 0.074, "Ge 4s": 0.027, "Ge 4p": 0.23}}, "ground_state": {"method": "r²SCAN", "program": "our DFT code", "energy_above_hull_meV_per_atom": 89, "magnetic_order": "none"}, "notes_on_the_results": {"notes": ["Within 1.5 eV of the Fermi level the density of states, per eV and atom and averaged over about 0.1 eV, is highest (0.49) at the lower end of that range. Within 1.5 eV of the Fermi level it is lowest (0.20) at −0.45 eV."]}, "run_times": {"this_property": ["Our DFT code, r²SCAN single point with density of states, 2 runs (5 atoms, 9×9×9 k-mesh, 17×17×17 k-mesh for the density of states): 66 to 73 s each on 4 vCPUs (Intel Xeon).", "Of these, the runs added for the analysis of the shells (methods run: r²SCAN) used 4.4 vCPU-minutes.", "Of these, the runs added for the analysis of the Fermi level (methods run: r²SCAN) used 4.9 vCPU-minutes.", "A calculation may also rest on runs that weren't added for it."]}}